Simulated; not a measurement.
{"formula": "ScMgInGa", "space_group": "Pmmm", "property": "optical response and colour of a metal", "method": {"name": "r²SCAN", "program": "dft", "known_error": "In our tests on 21 metals, its reflectance near 633 nm missed the measured one by 4 percentage points in the median, but by 19 to 28 in copper, TiN and AuAl₂, and in an earlier test by 38 in VN."}, "notes": ["The spectrum is that of independent particles, without local fields or spin–orbit coupling. The free electrons' damping isn't calculated, but taken as 0.1 eV. The transitions between bands are smeared by 0.1 eV, and their lifetimes, which would smooth peaks and dips, are left out.", "A reflectance is a flat surface's at normal incidence, and the colour is that of its mirror reflection in daylight. They and ε are means over polarisations. The film is free-standing and has that mean ε, and the sunlight is AM1.5G. The sphere is far smaller than the wavelength, and a value for a range is a mean over photon energy.", "The lowest plasmon is taken as the first energy at which ε₁ rises through zero with an ε₂ under 2, or under 5 if that zero is sharp. The strongest peak of energy loss can lie far higher. Over 8 eV ε₁ often grazes zero, so the plasmon can be many eV wide, and another zero could have counted. Its energy hasn't been tested against measurement."], "structure": {"cell": {"a": 4.202, "b": 4.315, "c": 4.394}, "sites": [["Sc", "1a", 0, 0, 0], ["Mg", "1g", 0, 0.5, 0.5], ["In", "1d", 0.5, 0, 0.5], ["Ga", "1f", 0.5, 0.5, 0]], "relaxed_in": "r²SCAN", "starting_structure": "a calculated one from the Alexandria database"}, "values": {"unscreened_plasma_energy_of_free_electrons_eV": 5.23, "least_unscreened_plasma_energy_over_polarisations_eV": 5.14, "polarisation_of_plasmon_and_onset": "none, as they are those of the mean ε", "lowest_plasmon_eV": 13.18, "interband_onset_eV": null, "reflectance_percent": {"450 nm": 61, "550 nm": 65, "633 nm": 64, "650 nm": 64}, "permittivity_at_633_nm": {"ε1": -4.9, "ε2": 34}, "interband_ε2": {"0.5 eV": 24, "0.75 eV": 21, "1 eV": 19, "1.25 eV": 19, "1.5 eV": 34, "2 eV": 33, "3 eV": 12, "5 eV": 8.9}, "plasmonic_quality_−ε1/ε2_at_633_nm": 0.14, "colour_CIELAB": {"L*": 84, "a*": -2, "b*": 3, "C*": 4}, "sunlight_absorbed_by_an_opaque_piece_percent": 39, "daylight_through_a_10_nm_film_percent": 15, "width_of_hyperbolic_range_eV": 0.0, "absorption_of_a_small_sphere_in_water_um2_per_um3": {"400 to 700 nm": 14, "700 to 1350 nm": 4.4}, "mean_interband_ε2_from_800_to_2500_nm": 22}, "ground_state": {"method": "r²SCAN", "program": "dft", "energy_above_hull_meV_per_atom": 23, "magnetic_order": "none"}, "notes_on_the_results": {"notes": ["The free electrons' plasma energy is 5.23 eV (5.3 along a, 5.3 along b and 5.1 along c). The mean ε₁ first rises through zero at 1.06 eV, but with an ε₂ of 21 that is too damped to count as a plasmon. The lowest zero that is sharp, or has little loss, is the plasmon at 13.18 eV.", "Up to 8 eV, the mean ε₂ of the transitions between bands has a local peak of 37 at 1.7 eV. It is already over 1 at 0.3 eV, the lowest energy that is looked at, so no onset is given. A clear window, in which it stays under 1 just above the plasmon, is looked for only where the plasmon lies under 5 eV.", "At 633 nm, depending on the polarisation, it reflects 63% along a, 64% along b and 66% along c, a contrast of 4 points by the unrounded values.", "The absorption of a small sphere of it in water has no strong, clear peak between 0.5 and 5 eV, but rises to 52 μm² per μm³ by 5 eV. The sphere's plasmon needs ε₁ near −3.5 and a small ε₂.", "From 3.32 eV to 4.46 eV, ε₁ is negative for one polarisation and positive for another, and that is the widest of several such stretches. But to count as hyperbolic it has to be larger in size than ε₂ in both, and no such range is 0.05 eV wide. Within that stretch it comes nearest at 3.96 eV, where ε is 2.4 + 12i along a, −3.2 + 12i along b and −4.3 + 11i along c."]}, "run_times": {"this_property": ["r²SCAN single point with independent-particle optics (4 atoms, 686 k-points, 54 bands, k·p interpolation between the k-points): 42 s on 4 vCPUs (AMD EPYC)."]}}